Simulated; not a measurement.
{"title": "Diffusion of Mg through ZrC, by Zr vacancies", "series": ["Guests in ZrC, on the Zr site", "Mg in conducting carbides, on a metal's site"], "method": "Plane-wave PAW DFT in our DFT code, in a neutral periodic cell of the ideal crystal, of fixed size, at 0 K, with no zero-point energy or spin–orbit coupling. The learned potentials PET-MAD-S 1.6 and PET-OMat-S 1.0 proposed starting structures, and give none of the values. r²SCAN relaxed them with quicker settings: a 2×2×2 k-mesh, a smearing of 0.2 eV, coarser grids, larger cores for a host's late metals, and plane waves that fade out around 390 eV. r²SCAN's energies are single points at those structures, on a 5×5×5 mesh (interpolated from a coarser one) with that cutoff at 390 eV and a search for lower electronic and magnetic states, and are extrapolated from a smearing of 0.1 eV to none. PBEsol, RPBE and optB86b-vdW gave single points on the coarse mesh, with spin only where r²SCAN has moments and with those structures stretched to each one's own lattice, and take r²SCAN's correction for the mesh.", "search": "As the barrier was high, each potential led a search of its own. In the one that is kept, the potential found 80 forms and tried 244 paths between them. Over both, r²SCAN made 100 relaxations, screened the saddles that could matter by single points, and made 84 climbing-image elastic bands, from bent starts. No saddle's vibrations were calculated. The search allows one vacancy, within 6.0 Å of the guest, and at most one host atom on a wrong site, so it leaves out clusters of vacancies. This is diffusion through the perfect lattice, while in a real film grain boundaries are often much faster.", "definitions": "The migration barrier is the highest saddle of the lowest path found on which the guest can travel without end, over the defect's lowest form. The pair has to travel as a whole, so the vacancy must also get round the guest, or leave it and come back. A binding energy is positive where the two attract. The activation energies are the highest saddle over the lone guest on its site, with and without the cost of making the vacancy, and hold at low temperature while few guests are paired. But where a vacancy costs less than the binding energy, most guests on these sites are paired in equilibrium, so the one with equilibrium vacancies counts from the pair, and equals the migration barrier. Clusters aren't allowed for. A guest that prefers another sort of site has to pay that difference too. A removed host atom goes to a reservoir at either of two limits. Each is where the host meets that pure element (hexagonal close-packed Zr; diamond) or, if that comes first, where the other element's vacancies cost nothing. Each method has its own limits, which are named as in r²SCAN. These are outer bounds, which ignore antisites, the host's other compounds and any that the guest would form. A relaxation volume is by how much the defect would swell a free crystal, and directions are on the conventional cell's three axes.", "known_errors": "Against measurements, the main method's activation energies with equilibrium vacancies, taken at a pure element's chemical potential or midway between the two and not at these records' narrower limits, were 51% off on average (2.25 eV, and at worst 101% too high, for Mo in MoSi₂) for 10 cases in TiC, ZrC, NbC, NiAl, MoSi₂, TiSi₂, CoSi₂ and TiN, and 9 were too high. That misses our mark for the values. The other functionals erred alike. The cell's size and the search's limits explain a part. The rest, which wasn't tested, is probably that real samples are off stoichiometry, and diffuse by clusters of defects or along boundaries. So diffusion in a real film may be many decades faster. The barrier wasn't checked apart from the other terms. In tests, a final mesh 1.6 times as dense moved 9 barriers by 0.01 eV on average (0.4% of their size, and 0.03 eV at most), and 21 vacancies' formation energies by 0.03 eV on average (1.4% of their size, and 0.13 eV at most). Cells of twice the size moved 14 barriers by 0.09 eV on average (3.0% of their size, and 0.39 eV at most), and 12 vacancies' formation energies by 0.07 eV on average (2.3% of their size, and 0.29 eV at most). VASP in our DFT code's place moved 7 barriers by 0.01 eV on average (0.3% of their size, and 0.02 eV at most), and 4 vacancies' formation energies by 0.01 eV on average (0.3% of their size, and 0.02 eV at most). The search can miss a lower path or form. Of 53 routes that a test searched again, twice as hard and with other potentials, 4 ended with a saddle or a resting form over 0.1 eV lower, and 2 with one that much higher, by up to 23% of the barrier. Binding energies are less sure in proportion. The denser mesh moved 7 of them by 0.03 eV on average (9% of their size, and 0.06 eV at most), and the larger cells moved 10 by 0.04 eV (10%, and 0.14 eV at most).", "host": {"name": "ZrC", "structure": "rock salt", "space_group": "Fm-3m (225)", "r²SCAN lattice constants, Å": [4.712, 4.712, 4.712], "r²SCAN bulk modulus, GPa": 230, "supercell": "128 sites, at least 13.33 Å from their images", "formation energy, eV per atom": {"r²SCAN": -1.06, "RPBE": -0.92, "optB86b-vdW": -0.99}, "r²SCAN mean Bader charges, e": {"Zr": 2.0, "C": -2.0}, "r²SCAN chemical potentials, in eV from the pure elements'": {"Zr-rich (where C vacancies cost nothing)": {"Zr": -0.98, "C": -1.14}, "C-rich": {"Zr": -2.13, "C": 0.0}}}, "values": {"migration barrier, eV": {"r²SCAN": 4.0, "RPBE": 3.99, "optB86b-vdW": 4.11}, "vacancy's formation energy, eV": {"against pure Zr": {"r²SCAN": 8.07, "RPBE": 7.06, "optB86b-vdW": 8.17}, "Zr-rich (where C vacancies cost nothing)": {"r²SCAN": 7.08, "RPBE": 6.09, "optB86b-vdW": 7.38}, "C-rich": {"r²SCAN": 5.94, "RPBE": 5.21, "optB86b-vdW": 6.19}}, "activation energy with equilibrium vacancies, eV": {"Zr-rich (where C vacancies cost nothing)": {"r²SCAN": 9.37, "RPBE": 8.44, "optB86b-vdW": 9.64}, "C-rich": {"r²SCAN": 8.22, "RPBE": 7.56, "optB86b-vdW": 8.46}}, "the lone vacancy": "It rebuilds itself, which gains 1.78 eV in r²SCAN with the quicker settings. Empty or shared sites: Zr, C, C. An atom of C lies off the sites, 1.35 Å from an atom of C. An atom of C lies off the sites, 1.35 Å from an atom of C.", "binding energy of the lowest pair, eV": {"r²SCAN": 1.72, "RPBE": 1.64}, "the path's highest hop that moves the guest": {"in which": "the guest moves 3.41 Å", "its top over the lowest pair, eV": {"r²SCAN": 3.42, "RPBE": 3.47, "optB86b-vdW": 3.51}}, "directions": "That barrier is for travel in all three dimensions."}, "rates": {"about": "Each is log₁₀ of a rate in s⁻¹, as ν exp(−E/kT) with that functional's energy. ν is 2.4 THz, the frequency in a sine-shaped well of the limiting hop's r²SCAN height, length and mass. That leaves out the entropy and the number of equivalent hops, which can add two or more decades, and an error of 0.1 eV is 0.75 decades at 400 °C.", "one pair's passages over the highest saddle": {"100 °C": {"r²SCAN": -41.7, "RPBE": -41.5, "optB86b-vdW": -43.2}, "400 °C": {"r²SCAN": -17.6, "RPBE": -17.5, "optB86b-vdW": -18.4}, "800 °C": {"r²SCAN": -6.4, "RPBE": -6.4, "optB86b-vdW": -6.9}}}, "the lowest form, in r²SCAN": {"form": "The guest is on a site of Zr, 0.18 Å from its centre. Empty or shared sites: C (2.5 Å from the guest), C (2.5 Å from the guest), Zr (3.5 Å from the guest). An atom of C (4.2 Å from the guest) lies off the sites, 1.46 Å from an atom of C. An atom of C (4.2 Å from the guest) lies off the sites, 1.46 Å from an atom of C.", "guest's nearest atoms' distances, Å": {"C": [2.29, 2.29, 2.36, 2.36]}, "guest's Bader charge, e": 1.62, "guest's Bader volume, Å³": 6.4, "guest's moment, μB": 0.0, "relaxation volume, Å³": -3.1, "atoms around the guest (x y z from it, Å)": "C 0.00 -2.29 -0.15; C 0.00 0.15 2.29; C 2.35 0.18 -0.18; C -2.35 0.18 -0.18; Zr 0.00 -2.21 2.21; Zr -2.33 -2.22 -0.14; Zr 2.33 0.14 2.22; Zr 2.33 -2.22 -0.14; Zr -2.33 0.14 2.22; Zr 0.00 -2.34 -2.47; Zr 0.00 2.47 2.34; Zr 2.41 0.13 -2.46; Zr -2.41 2.46 -0.13; Zr -2.42 0.11 -2.48; Zr 2.42 2.48 -0.11"}, "the highest saddle, in r²SCAN": {"on a hop in which": "an atom of Zr moves 3.3 Å", "guest's nearest atoms' distances, Å": {"C": [2.28, 2.28, 2.28, 2.71, 2.71]}, "guest's Bader charge, e": 1.65, "guest's Bader volume, Å³": 5.7, "guest's moment, μB": 0.0, "relaxation volume, Å³": 5.4, "atoms around the guest (x y z from it, Å)": "C -2.27 0.14 0.13; C 0.14 -2.27 0.13; C 0.15 0.15 -2.27; C 0.35 2.54 0.86; C 2.54 0.35 0.86; Zr 1.29 1.29 2.52; Zr -2.23 -2.23 0.11; Zr -2.24 0.12 -2.23; Zr 0.12 -2.24 -2.23; Zr -2.31 2.44 0.17; Zr 2.44 -2.32 0.17; Zr -2.33 0.14 2.45; Zr 0.14 -2.33 2.45; Zr 0.11 2.45 -2.38; Zr 2.45 0.11 -2.38"}, "path": {"about": "Energies here are r²SCAN's with the quicker settings, over form A, which is the lowest with the final ones. These hops can be repeated without end, and each round advances the guest by 1.67 Å along [1 0 -1] on average.", "forms": {"A": {"energy, eV": 0.0, "form": "The guest is on a site of Zr, 0.18 Å from its centre. Empty or shared sites: C (2.5 Å from the guest), C (2.5 Å from the guest), Zr (3.5 Å from the guest). An atom of C (4.2 Å from the guest) lies off the sites, 1.46 Å from an atom of C. An atom of C (4.2 Å from the guest) lies off the sites, 1.46 Å from an atom of C."}, "B": {"energy, eV": 0.3, "form": "The guest is on a site of Zr, 0.21 Å from its centre. Empty or shared sites: C (2.5 Å from the guest), C (2.5 Å from the guest), Zr (3.5 Å from the guest). An atom of C (4.1 Å from the guest) lies off the sites, 1.39 Å from an atom of C. An atom of C (4.2 Å from the guest) lies off the sites, 1.47 Å from an atom of C."}, "C": {"energy, eV": 0.52, "form": "The guest is on a site of Zr, 0.19 Å from its centre. Empty or shared sites: C (2.5 Å from the guest), C (2.5 Å from the guest), Zr (3.5 Å from the guest). An atom of C (3.5 Å from the guest) lies off the sites, 1.33 Å from an atom of C. An atom of C (4.3 Å from the guest) lies off the sites, 1.31 Å from an atom of C."}, "D": {"energy, eV": 0.44, "form": "The guest is on a site of Zr, 0.1 Å from its centre. Empty or shared sites: C (2.4 Å from the guest), Zr (3.4 Å from the guest). An atom of C (3.6 Å from the guest) lies off the sites, 1.33 Å from an atom of C."}, "E": {"energy, eV": 3.0, "form": "The guest is on a site of Zr, 0.19 Å from its centre. Empty or shared sites: C (2.5 Å from the guest), Zr (3.5 Å from the guest), C (4.2 Å from the guest), C (5.4 Å from the guest). An atom of C (3.8 Å from the guest) lies off the sites, 1.33 Å from an atom of C. An atom of C (4.7 Å from the guest) lies off the sites, 1.29 Å from an atom of C. An atom of C (5.8 Å from the guest) lies off the sites, 1.29 Å from an atom of C."}, "F": {"energy, eV": 2.79, "form": "The guest is on a site of Zr, 0.05 Å from its centre. Empty or shared sites: C (2.4 Å from the guest), Zr (3.4 Å from the guest), C (4.1 Å from the guest). An atom of C (3.6 Å from the guest) lies off the sites, 1.33 Å from an atom of C. An atom of C (3.8 Å from the guest) lies off the sites, 1.51 Å from an atom of C."}, "G": {"energy, eV": 1.02, "form": "The guest is on a site of Zr, 0.09 Å from its centre. Empty or shared sites: C (2.4 Å from the guest), Zr (3.4 Å from the guest). An atom of C (3.5 Å from the guest) lies off the sites, 1.48 Å from an atom of C."}, "H": {"energy, eV": 1.07, "form": "The guest is on a site of Zr, 0.16 Å from its centre. Empty or shared sites: C (2.5 Å from the guest), Zr (3.4 Å from the guest). An atom of C (4.2 Å from the guest) lies off the sites, 1.34 Å from an atom of C."}, "I": {"energy, eV": 1.39, "form": "The guest is on a site of Zr, 0.15 Å from its centre. Empty or shared sites: C (2.5 Å from the guest), Zr (3.4 Å from the guest). An atom of C (4.4 Å from the guest) lies off the sites, 1.52 Å from an atom of C."}, "J": {"energy, eV": 0.9, "form": "The guest is on a site of Zr, 0.15 Å from its centre. Empty or shared sites: C (2.5 Å from the guest), Zr (3.4 Å from the guest). An atom of C (4.2 Å from the guest) lies off the sites, 1.34 Å from an atom of C."}, "K": {"energy, eV": 2.74, "form": "The guest is on a site of Zr, 0.52 Å from its centre. Empty or shared sites: C (2.7 Å from the guest), Zr (3.4 Å from the guest). An atom of C (2.1 Å from the guest) lies off the sites, 1.45 Å from an atom of C."}, "L": {"energy, eV": 2.07, "form": "The guest is on a site of Zr, 0.58 Å from its centre. Empty or shared sites: C (2.7 Å from the guest), Zr (3.8 Å from the guest). An atom of C (2.0 Å from the guest) lies off the sites, 1.31 Å from an atom of C."}, "M": {"energy, eV": 1.69, "form": "The guest is on a site of Zr, 0.28 Å from its centre. Empty or shared sites: C (2.6 Å from the guest), Zr (3.6 Å from the guest). An atom of C (2.2 Å from the guest) lies off the sites, 1.28 Å from an atom of C."}, "N": {"energy, eV": 0.4, "form": "The guest is on a site of Zr, 0.15 Å from its centre. Empty or shared sites: C (2.5 Å from the guest), Zr (3.5 Å from the guest). An atom of C (3.0 Å from the guest) lies off the sites, 1.33 Å from an atom of C."}, "O": {"energy, eV": 0.5, "form": "The guest is on a site of Zr, 0.18 Å from its centre. Empty or shared sites: C (2.5 Å from the guest), C (2.5 Å from the guest), Zr (3.5 Å from the guest). An atom of C (3.4 Å from the guest) lies off the sites, 1.39 Å from an atom of C. An atom of C (4.0 Å from the guest) lies off the sites, 1.35 Å from an atom of C."}}, "hops": [{"from": "A", "to": "B", "in which": "an atom of C moves 0.89 Å", "top, eV": 0.6}, {"from": "B", "to": "C", "in which": "an atom of C moves 1.13 Å", "top, eV": 0.84}, {"from": "C", "to": "D", "in which": "an atom of C moves 1.87 Å", "top, eV": 1.53}, {"from": "D", "to": "E", "in which": "an atom of C moves 2.52 Å", "top, eV": 3.87}, {"from": "E", "to": "F", "in which": "an atom of C moves 1.34 Å", "top, eV": 3.31}, {"from": "F", "to": "F", "in which": "an atom of Zr moves 3.3 Å", "top, eV": 3.93}, {"from": "F", "to": "E", "in which": "an atom of C moves 1.34 Å", "top, eV": 3.31}, {"from": "E", "to": "D", "in which": "an atom of C moves 2.52 Å", "top, eV": 3.87}, {"from": "D", "to": "G", "in which": "an atom of C moves 0.72 Å", "top, eV": 1.14}, {"from": "G", "to": "H", "in which": "an atom of C moves 0.73 Å and an atom of C moves 0.62 Å", "top, eV": 1.44}, {"from": "H", "to": "I", "in which": "an atom of C moves 0.74 Å and an atom of C moves 0.6 Å", "top, eV": 1.62}, {"from": "I", "to": "J", "in which": "an atom of C moves 0.77 Å", "top, eV": 1.6}, {"from": "J", "to": "K", "in which": "the guest moves 3.41 Å", "top, eV": 3.35}, {"from": "K", "to": "L", "in which": "an atom of C moves 2.13 Å", "top, eV": 3.94}, {"from": "L", "to": "M", "in which": "an atom of C moves 1.42 Å", "top, eV": 2.7}, {"from": "M", "to": "N", "in which": "an atom of C moves 1.24 Å", "top, eV": 1.88}, {"from": "N", "to": "O", "in which": "an atom of C moves 1.85 Å", "top, eV": 1.56}, {"from": "O", "to": "B", "in which": "an atom of C moves 0.95 Å", "top, eV": 0.86}, {"from": "B", "to": "A", "in which": "an atom of C moves 0.89 Å", "top, eV": 0.6}]}, "run_times": ["r²SCAN relaxation of the perfect supercell, in our DFT code (128 atoms): 56 s on 16 vCPUs (AMD EPYC).", "r²SCAN single points at the full cutoff, on the fine mesh with a search for lower electronic states, and on the coarse mesh, in our DFT code (128 atoms): 667 s on 16 vCPUs (AMD EPYC).", "single points in PBEsol, RPBE, optB86b-vdW, in our DFT code (128 atoms): 83 s on 8 vCPUs (AMD EPYC).", "relaxations of a reference crystal or molecule in each functional, in our DFT code, 8 runs (2 to 8 atoms): 4 to 13 s each on 8 vCPUs (AMD EPYC).", "a search for forms and paths with the learned potential PET-OMat-S 1.0, which only proposes structures (127 atoms): 4,584 s on 8 vCPUs (AMD EPYC).", "a stretch of the search for the lowest path, which is many r²SCAN relaxations and elastic bands, in our DFT code, 2 runs (127 atoms): 937 to 1,505 s each on one H100.", "a search for forms and paths with the learned potential PET-MAD-S 1.6, which only proposes structures (127 atoms): 17,586 s on 8 vCPUs (AMD EPYC 9755).", "r²SCAN single points at the full cutoff, on the fine mesh with a search for lower electronic states, and on the coarse mesh, in our DFT code, 8 runs (127 to 128 atoms): 28 to 77 s each on one H100.", "single points in PBEsol, RPBE, optB86b-vdW, in our DFT code, 3 runs (127 to 128 atoms): 11 to 76 s each on one H100.", "a search for single sites' forms with the learned potential PET-OMat-S 1.0, which only proposes structures, 2 runs (127 to 128 atoms): 66 to 346 s each on 4 vCPUs (AMD EPYC, Intel Xeon).", "r²SCAN relaxations of one site, in our DFT code, 2 runs (127 to 128 atoms): 63 to 669 s each on 8 vCPUs (AMD EPYC, AMD EPYC 9755)."]}